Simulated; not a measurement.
{"material": "Pd(001) on ZnO(10−10) (wurtzite structure)", "family": "metal films on oxides and halides", "design": {"metal": "Pd(001)", "substrate": "ZnO(10-10)"}, "interface": "Pd(001) on ZnO(10−10) (wurtzite structure)", "metal_structure": "fcc", "model": "A clean film on a clean face, at 0 K. It is strained to a common cell with at least six of its atoms to a layer, and never to a smaller one or a multiple of that, even where the two lattices match, so it usually meets the face at many different sites. The work of adhesion is the work to part them, or twice the metal's surface energy if that is less. The contact angle follows from it by the Young–Dupré equation.", "method": "r²SCAN+rVV10 with PAW at 450 eV, in the DFT code. The learned potential PET-MAD searched for the face's reconstruction and the film's placing, and DFT relaxed the lowest that it found, with the ceramic's lower half held and the film's outer layers rigid. There is no dipole correction. Each material's crystal and surface energy, and an insulator's band edges, were calculated once beforehand, and aren't among this design's timed runs.", "check_against_measurements": {"summary": "The work of adhesion was compared with published wetting, mostly read at second hand (Harding 1970, Ogino 1973, Li 1992, Gladkikh 2015, and others). Nearly all is of liquid drops, whose works were divided by 0.78, the median ratio of the liquids' measured tensions to the calculated surface energies. On 46 pairs, changes were 0.73 J/m² off, against 0.84 for predicting none, but changes of substrate alone were no better than predicting none, and Fe, Co and Ni on silica came out about 1 J/m² too low. So the least change is supported only for a change of metal. A single contact angle, fitted to all pairs, does better, at 0.60. Pairs that reacted in the laboratory were left out, though some are allowed here, such as Ti on MgO. The angle was not scored, and the height and the barrier are unchecked. Three pairs that were found later, on Y₂O₃ and BaTiO₃, were missed by 0.4 to 0.6 J/m², and leave those figures nearly as they are. Only 16 of the listed crystals were compared, so the rest are unchecked, as are films of Sb, Bi and compounds.", "properties": {"work of adhesion": {"bar": "missed, with an error in a change of 0.73 J/m² where at most 0.45 was allowed, and 73% of signs right where 80% were needed", "least_change_taken_as_resolved": "0.8 J/m²"}}, "failed": {"a work of adhesion's change between two substrates": "an error in a change of 0.68 J/m², against a bar of 0.45 and 0.60 for predicting no change"}}, "warnings": ["A barrier below about 1 eV may be no barrier at all, since r²SCAN's Fermi level stops near its own conduction edge, which lies up to 0.8 eV below HSE06's."], "work_of_adhesion_J_per_m2": 1.92, "work_to_part_J_per_m2": 1.92, "work_to_part_before_sides_relax_J_per_m2": 2.41, "work_to_part_by_PET_MAD_J_per_m2": 1.44, "contact_angle_degrees": 95, "metal_surface_energy_J_per_m2": 2.1, "ceramic_surface_energy_mean_of_both_faces_J_per_m2": 1.3, "first_layer_above_highest_ceramic_atom_angstrom": 1.91, "first_layer_to_nearest_ceramic_atom": {"Pd–Zn": {"least_angstrom": 2.54, "mean_angstrom": 2.66}, "Pd–O": {"least_angstrom": 2.1, "mean_angstrom": 2.6}}, "in_the_top_angstrom_of_a_cell_of_the_bare_face": "2 O and 2 Zn", "area_angstrom2": 83.8, "film_principal_strains": [0.0123, -0.0064], "angle_as_laid_between_film_shortest_in_plane_bond_and_face_shortest_repeat_degrees": 31.1, "k_mesh": [4, 2, 1], "electron_barrier_with_HSE06_edges_eV": 0.65, "ceramic_HSE06_gap_on_its_mesh_eV": 2.56, "barrier_range_over_the_middle_atoms_eV": 0.42, "barrier_definition": "The bulk's HSE06 conduction edge, lined up on the electrostatic potential at the slab's middle atoms, less the slab's r²SCAN+rVV10 Fermi level. The range is the span of those atoms' line-ups. That span is between single sites of a thin, relaxed slab, and isn't the mean's error. In 173 test designs the innermost atoms alone moved the mean by at most about 0.25 eV.", "bulk_HSE06_and_r2SCAN_edges_seconds_on_16_CPUs": 14, "structure_relaxed_by_PET_MAD": {"cell_angstrom": [[3.225, 5.195, 0.0], [-12.901, 5.195, 0.0], [0.0, 0.0, 25.415]], "elements": ["Zn", "Zn", "Zn", "Zn", "Zn", "O", "O", "O", "O", "O", "Zn", "Zn", "Zn", "Zn", "Zn", "O", "O", "O", "O", "O", "Zn", "Zn", "Zn", "Zn", "Zn", "O", "O", "O", "O", "O", "Zn", "Zn", "Zn", "Zn", "Zn", "O", "O", "O", "O", "O", "Zn", "Zn", "Zn", "Zn", "Zn", "O", "O", "O", "O", "O", "Zn", "Zn", "Zn", "Zn", "Zn", "O", "O", "O", "O", "O", "Pd", "Pd", "Pd", "Pd", "Pd", "Pd", "Pd", "Pd", "Pd", "Pd", "Pd", "Pd", "Pd", "Pd", "Pd", "Pd", "Pd", "Pd", "Pd", "Pd", "Pd", "Pd", "Pd", "Pd", "Pd", "Pd", "Pd", "Pd", "Pd", "Pd", "Pd", "Pd", "Pd", "Pd", "Pd", "Pd", "Pd", "Pd", "Pd", "Pd", "Pd", "Pd", "Pd", "Pd"], "positions_angstrom": [[-6.453, 5.362, 5.77], [-3.228, 5.362, 5.77], [-0.003, 5.362, 5.77], [-9.678, 5.362, 5.77], [-0.003, 0.166, 5.77], [-6.45, 7.181, 5.5], [-3.225, 7.181, 5.5], [-3.225, 1.986, 5.5], [-9.675, 7.181, 5.5], [0.0, 1.986, 5.5], [-8.062, 7.779, 6.318], [-4.837, 7.779, 6.318], [-4.837, 2.583, 6.318], [-11.287, 7.779, 6.318], [-1.612, 2.583, 6.318], [-11.291, 4.55, 6.381], [-8.066, 4.55, 6.381], [-4.84, 4.55, 6.381], [1.61, 4.55, 6.381], [-1.615, 4.55, 6.381], [-8.063, 5.197, 8.28], [-4.838, 5.197, 8.28], [-1.613, 5.197, 8.28], [-11.288, 5.197, 8.28], [1.612, 5.197, 8.28], [-8.063, 7.169, 8.28], [-4.838, 7.169, 8.28], [-4.838, 1.973, 8.28], [-11.288, 7.169, 8.28], [-1.613, 1.973, 8.28], [-6.451, 7.794, 9.192], [-6.455, 2.588, 9.171], [-3.223, 2.593, 9.18], [-9.672, 7.784, 9.176], [-0.006, 2.596, 9.175], [-9.671, 4.579, 9.219], [-6.449, 4.562, 9.185], [-3.222, 4.57, 9.201], [-9.677, 9.765, 9.208], [0.005, 4.573, 9.2], [-6.493, 5.163, 11.07], [-3.187, 5.169, 11.098], [0.019, 5.186, 11.085], [-9.618, 5.166, 11.132], [-9.692, 10.391, 11.095], [-6.496, 7.13, 11.059], [-3.232, 7.136, 11.043], [-3.239, 1.961, 11.057], [-9.682, 7.146, 11.058], [-0.03, 1.963, 11.05], [-8.1, 7.776, 12.052], [-4.86, 7.6, 12.049], [-4.864, 2.613, 11.959], [1.589, 2.567, 11.948], [-1.644, 2.494, 12.107], [-11.281, 4.541, 11.936], [-8.031, 4.414, 11.979], [-4.838, 4.587, 11.954], [1.621, 4.575, 12.044], [-1.579, 4.462, 11.92], [-8.835, 6.303, 14.075], [-10.25, 8.623, 14.116], [-5.018, 5.424, 13.917], [-6.522, 7.763, 14.121], [-11.205, 4.997, 13.98], [0.2, 2.094, 14.086], [-1.252, 4.509, 13.997], [-2.71, 6.804, 14.077], [-7.362, 3.989, 14.019], [1.156, 5.797, 13.934], [-3.534, 2.97, 14.129], [-9.295, 4.424, 16.036], [-10.78, 6.753, 16.02], [-5.513, 3.489, 15.993], [-6.933, 5.828, 16.02], [-8.419, 8.196, 16.035], [-0.213, 0.159, 16.023], [-1.676, 2.496, 16.01], [-3.149, 4.884, 16.028], [-4.611, 7.225, 15.997], [0.653, 3.955, 16.007], [-0.791, 6.286, 16.015], [-8.865, 6.297, 17.969], [-10.331, 8.658, 17.969], [-5.053, 5.352, 17.969], [-6.519, 7.714, 17.969], [-11.21, 4.88, 17.969], [0.224, 2.046, 17.969], [-1.242, 4.407, 17.969], [-2.708, 6.769, 17.969], [-7.399, 3.935, 17.969], [1.104, 5.824, 17.969], [-3.587, 2.99, 17.969], [-9.305, 4.407, 19.914], [-10.771, 6.769, 19.914], [-5.493, 3.463, 19.914], [-6.959, 5.824, 19.914], [-8.425, 8.186, 19.914], [-0.216, 0.156, 19.914], [-1.682, 2.518, 19.914], [-3.148, 4.88, 19.914], [-4.614, 7.241, 19.914], [0.664, 3.935, 19.914], [-0.802, 6.297, 19.914]]}, "structure_relaxed_by_DFT": {"cell_angstrom": [[3.225, 5.195, 0.0], [-12.901, 5.195, 0.0], [0.0, 0.0, 25.415]], "elements": ["Zn", "Zn", "Zn", "Zn", "Zn", "O", "O", "O", "O", "O", "Zn", "Zn", "Zn", "Zn", "Zn", "O", "O", "O", "O", "O", "Zn", "Zn", "Zn", "Zn", "Zn", "O", "O", "O", "O", "O", "Zn", "Zn", "Zn", "Zn", "Zn", "O", "O", "O", "O", "O", "Zn", "Zn", "Zn", "Zn", "Zn", "O", "O", "O", "O", "O", "Zn", "Zn", "Zn", "Zn", "Zn", "O", "O", "O", "O", "O", "Pd", "Pd", "Pd", "Pd", "Pd", "Pd", "Pd", "Pd", "Pd", "Pd", "Pd", "Pd", "Pd", "Pd", "Pd", "Pd", "Pd", "Pd", "Pd", "Pd", "Pd", "Pd", "Pd", "Pd", "Pd", "Pd", "Pd", "Pd", "Pd", "Pd", "Pd", "Pd", "Pd", "Pd", "Pd", "Pd", "Pd", "Pd", "Pd", "Pd", "Pd", "Pd", "Pd", "Pd"], "positions_angstrom": [[-6.453, 5.362, 5.77], [-3.228, 5.362, 5.77], [-0.003, 5.362, 5.77], [-9.678, 5.362, 5.77], [-0.003, 0.166, 5.77], [-6.45, 7.181, 5.5], [-3.225, 7.181, 5.5], [-3.225, 1.986, 5.5], [-9.675, 7.181, 5.5], [0.0, 1.986, 5.5], [-8.062, 7.779, 6.318], [-4.837, 7.779, 6.318], [-4.837, 2.583, 6.318], [-11.287, 7.779, 6.318], [-1.612, 2.583, 6.318], [-11.291, 4.55, 6.381], [-8.066, 4.55, 6.381], [-4.84, 4.55, 6.381], [1.61, 4.55, 6.381], [-1.615, 4.55, 6.381], [-8.063, 5.197, 8.28], [-4.838, 5.197, 8.28], [-1.613, 5.197, 8.28], [-11.288, 5.197, 8.28], [1.612, 5.197, 8.28], [-8.063, 7.169, 8.28], [-4.838, 7.169, 8.28], [-4.838, 1.973, 8.28], [-11.288, 7.169, 8.28], [-1.613, 1.973, 8.28], [-6.45, 7.794, 9.191], [-6.454, 2.585, 9.174], [-3.222, 2.588, 9.184], [-9.672, 7.778, 9.179], [-0.006, 2.599, 9.172], [-9.671, 4.575, 9.199], [-6.45, 4.556, 9.165], [-3.224, 4.562, 9.178], [-9.679, 9.757, 9.185], [0.006, 4.572, 9.187], [-6.498, 5.16, 11.049], [-3.194, 5.159, 11.074], [0.02, 5.179, 11.08], [-9.624, 5.159, 11.116], [-9.702, 10.384, 11.068], [-6.503, 7.12, 11.04], [-3.237, 7.123, 11.03], [-3.242, 1.951, 11.046], [-9.694, 7.136, 11.046], [-0.037, 1.954, 11.03], [-8.104, 7.758, 12.044], [-4.868, 7.576, 12.049], [-4.871, 2.592, 11.955], [1.576, 2.549, 11.946], [-1.642, 2.482, 12.102], [-11.292, 4.519, 11.876], [-8.035, 4.396, 11.938], [-4.845, 4.563, 11.909], [1.626, 4.564, 12.035], [-1.586, 4.451, 11.876], [-8.848, 6.314, 14.043], [-10.265, 8.64, 14.074], [-5.025, 5.435, 13.869], [-6.521, 7.744, 14.104], [-11.188, 4.948, 13.931], [0.228, 2.043, 14.077], [-1.231, 4.449, 13.957], [-2.691, 6.775, 14.064], [-7.366, 3.973, 13.973], [1.127, 5.842, 13.908], [-3.551, 2.994, 14.108], [-9.298, 4.427, 15.98], [-10.768, 6.752, 15.975], [-5.516, 3.496, 15.942], [-6.932, 5.822, 15.965], [-8.421, 8.199, 15.986], [-0.21, 0.156, 15.977], [-1.67, 2.505, 15.966], [-3.148, 4.89, 15.984], [-4.605, 7.228, 15.954], [0.65, 3.959, 15.95], [-0.781, 6.283, 15.964], [-8.863, 6.299, 17.898], [-10.329, 8.66, 17.898], [-5.051, 5.354, 17.898], [-6.517, 7.716, 17.898], [-11.209, 4.882, 17.898], [0.226, 2.048, 17.898], [-1.24, 4.409, 17.898], [-2.706, 6.771, 17.898], [-7.397, 3.937, 17.898], [1.106, 5.826, 17.898], [-3.585, 2.992, 17.898], [-9.303, 4.409, 19.844], [-10.769, 6.771, 19.844], [-5.491, 3.465, 19.844], [-6.957, 5.826, 19.844], [-8.423, 8.188, 19.844], [-0.214, 0.158, 19.844], [-1.68, 2.52, 19.844], [-3.146, 4.882, 19.844], [-4.612, 7.243, 19.844], [0.666, 3.937, 19.844], [-0.8, 6.299, 19.844]]}, "run_times": ["search of a film's placings with PET-MAD (104 atoms): 45 s on 16 vCPUs (AMD EPYC).", "r²SCAN+rVV10 relaxation of a slab, 5 runs (44 to 104 atoms): 28 to 279 s each on 16 vCPUs (AMD EPYC).", "r²SCAN+rVV10 levels of a slab (104 atoms): 60 s on 16 vCPUs (AMD EPYC)."]}